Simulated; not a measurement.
{"series": "on hydroxylated monoclinic HfO₂(-111), with 2.3 terminal OH and 2.3 bridging OH per nm²: M(acac)₂ binds at O–H and loses acac as Hacac", "what_changes": "the central atom M", "about": "These values are gathered from the members' own records, and the series may have further members that aren't given here. A pair of members is compared in the methods that have both. The methods disagree on it if two put it in opposite orders, each by more than any stated margin, and it's otherwise too close to tell if one is within that margin. Signs are counted likewise. A percentage is null where the mean size is within the margin. Agreement between methods doesn't show that they're right.", "quantities": [{"quantity": "the barrier from the lowest earlier minimum on the surface to the saddle, in eV", "methods_and_checks": ["Plane-wave PAW DFT on slabs in the DFT code, with no zero-point terms. A learned potential proposed the structures, r²SCAN+rVV10 converged them, and any other method is a single point on those. This sort of step missed our check against measurements. Against 4 measured apparent activation energies, of silanes with silica's OH and of water with Al–CH₃, with zero-point terms added, r²SCAN+rVV10 was off by 0.27 eV on average (31% of their mean size), and too low in 2. On the same structures the error was 0.26 eV (30%) in HSE06-D3(BJ), 0.28 eV (33%) in rev-vdW-DF2, 0.48 eV (56%) in RPBE. Of 5 differences over 0.3 eV between those cases, r²SCAN+rVV10 had the right sign in 3, and was off by 0.45 eV (55%) on average. One reference was measured in supercritical CO₂, and one is our slope through two measured rates. No barrier of a metal precursor, or on a nitride, was checked. As a rough test of energies, one molecule's ligand exchanges in r²SCAN+rVV10 released this share of a whole cycle's measured heat, which includes the film's condensation: 72% for Al₂O₃. RPBE has no dispersion term, so can put a state that dispersion binds, as it does a large adsorbed molecule, far too high. The methods' agreement is therefore also counted without it."], "members": [{"member": "Cu", "note": "Its own record lists a doubt.", "r²SCAN+rVV10": 1.21, "HSE06-D3(BJ)": 1.22, "rev-vdW-DF2": 1.19, "RPBE": 1.34, "ωB97M-V": 1.23}, {"member": "Ni", "note": "Its own record lists a doubt.", "r²SCAN+rVV10": 0.73, "HSE06-D3(BJ)": 0.72, "rev-vdW-DF2": 0.69, "RPBE": 0.7, "ωB97M-V": 0.67}], "agreement": {"margin": 0.03, "all methods but RPBE": {"on_each_member's_sign": {"agree": 2, "disagree": 0}, "on_each_pair's_order": {"agree": 1, "disagree": 0}}, "all methods": {"on_each_member's_sign": {"agree": 2, "disagree": 0}, "on_each_pair's_order": {"agree": 1, "disagree": 0}}, "HSE06-D3(BJ) against r²SCAN+rVV10": {"on_each_member's_sign": {"agree": 2, "disagree": 0}, "on_each_pair's_order": {"agree": 1, "disagree": 0}, "mean_difference": 0.0, "mean_absolute_difference_as_percent_of_the_mean_size": 1.0, "mean_absolute_difference_in_changes_between_members_as_percent_of_their_mean_size": 4.2}, "rev-vdW-DF2 against r²SCAN+rVV10": {"on_each_member's_sign": {"agree": 2, "disagree": 0}, "on_each_pair's_order": {"agree": 1, "disagree": 0}, "mean_difference": -0.03, "mean_absolute_difference_as_percent_of_the_mean_size": 3.1, "mean_absolute_difference_in_changes_between_members_as_percent_of_their_mean_size": 4.2}, "ωB97M-V against r²SCAN+rVV10": {"on_each_member's_sign": {"agree": 2, "disagree": 0}, "on_each_pair's_order": {"agree": 1, "disagree": 0}, "mean_difference": -0.02, "mean_absolute_difference_as_percent_of_the_mean_size": 4.1, "mean_absolute_difference_in_changes_between_members_as_percent_of_their_mean_size": 16.7}, "RPBE against r²SCAN+rVV10": {"on_each_member's_sign": {"agree": 2, "disagree": 0}, "on_each_pair's_order": {"agree": 1, "disagree": 0}, "mean_difference": 0.05, "mean_absolute_difference_as_percent_of_the_mean_size": 8.2, "mean_absolute_difference_in_changes_between_members_as_percent_of_their_mean_size": 33.3}}}, {"quantity": "the largest rise on the whole way from the reactants to the products, any desorption included, in eV", "methods_and_checks": ["Plane-wave PAW DFT on slabs in the DFT code, with no zero-point terms. A learned potential proposed the structures, r²SCAN+rVV10 converged them, and any other method is a single point on those. This sort of step missed our check against measurements. Against 4 measured apparent activation energies, of silanes with silica's OH and of water with Al–CH₃, with zero-point terms added, r²SCAN+rVV10 was off by 0.27 eV on average (31% of their mean size), and too low in 2. On the same structures the error was 0.26 eV (30%) in HSE06-D3(BJ), 0.28 eV (33%) in rev-vdW-DF2, 0.48 eV (56%) in RPBE. Of 5 differences over 0.3 eV between those cases, r²SCAN+rVV10 had the right sign in 3, and was off by 0.45 eV (55%) on average. One reference was measured in supercritical CO₂, and one is our slope through two measured rates. No barrier of a metal precursor, or on a nitride, was checked. As a rough test of energies, one molecule's ligand exchanges in r²SCAN+rVV10 released this share of a whole cycle's measured heat, which includes the film's condensation: 72% for Al₂O₃. RPBE has no dispersion term, so can put a state that dispersion binds, as it does a large adsorbed molecule, far too high. The methods' agreement is therefore also counted without it."], "members": [{"member": "Cu", "note": "Its own record lists a doubt.", "r²SCAN+rVV10": 2.01, "HSE06-D3(BJ)": 2.03, "rev-vdW-DF2": 1.68, "RPBE": 1.74, "ωB97M-V": 2.1}, {"member": "Ni", "note": "Its own record lists a doubt.", "r²SCAN+rVV10": 1.75, "HSE06-D3(BJ)": 1.68, "rev-vdW-DF2": 1.34, "RPBE": 1.39, "ωB97M-V": 1.78}], "agreement": {"margin": 0.03, "all methods but RPBE": {"on_each_member's_sign": {"agree": 2, "disagree": 0}, "on_each_pair's_order": {"agree": 1, "disagree": 0}}, "all methods": {"on_each_member's_sign": {"agree": 2, "disagree": 0}, "on_each_pair's_order": {"agree": 1, "disagree": 0}}, "HSE06-D3(BJ) against r²SCAN+rVV10": {"on_each_member's_sign": {"agree": 2, "disagree": 0}, "on_each_pair's_order": {"agree": 1, "disagree": 0}, "mean_difference": -0.025, "mean_absolute_difference_as_percent_of_the_mean_size": 2.4, "mean_absolute_difference_in_changes_between_members_as_percent_of_their_mean_size": 34.6}, "rev-vdW-DF2 against r²SCAN+rVV10": {"on_each_member's_sign": {"agree": 2, "disagree": 0}, "on_each_pair's_order": {"agree": 1, "disagree": 0}, "mean_difference": -0.37, "mean_absolute_difference_as_percent_of_the_mean_size": 19.7, "mean_absolute_difference_in_changes_between_members_as_percent_of_their_mean_size": 30.8}, "ωB97M-V against r²SCAN+rVV10": {"on_each_member's_sign": {"agree": 2, "disagree": 0}, "on_each_pair's_order": {"agree": 1, "disagree": 0}, "mean_difference": 0.06, "mean_absolute_difference_as_percent_of_the_mean_size": 3.2, "mean_absolute_difference_in_changes_between_members_as_percent_of_their_mean_size": 23.1}, "RPBE against r²SCAN+rVV10": {"on_each_member's_sign": {"agree": 2, "disagree": 0}, "on_each_pair's_order": {"agree": 1, "disagree": 0}, "mean_difference": -0.315, "mean_absolute_difference_as_percent_of_the_mean_size": 16.8, "mean_absolute_difference_in_changes_between_members_as_percent_of_their_mean_size": 34.6}}}, {"quantity": "the saddle's energy from the gas, in eV", "methods_and_checks": ["Plane-wave PAW DFT on slabs in the DFT code, with no zero-point terms. A learned potential proposed the structures, r²SCAN+rVV10 converged them, and any other method is a single point on those. This sort of step missed our check against measurements. Against 4 measured apparent activation energies, of silanes with silica's OH and of water with Al–CH₃, with zero-point terms added, r²SCAN+rVV10 was off by 0.27 eV on average (31% of their mean size), and too low in 2. On the same structures the error was 0.26 eV (30%) in HSE06-D3(BJ), 0.28 eV (33%) in rev-vdW-DF2, 0.48 eV (56%) in RPBE. Of 5 differences over 0.3 eV between those cases, r²SCAN+rVV10 had the right sign in 3, and was off by 0.45 eV (55%) on average. One reference was measured in supercritical CO₂, and one is our slope through two measured rates. No barrier of a metal precursor, or on a nitride, was checked. As a rough test of energies, one molecule's ligand exchanges in r²SCAN+rVV10 released this share of a whole cycle's measured heat, which includes the film's condensation: 72% for Al₂O₃. RPBE has no dispersion term, so can put a state that dispersion binds, as it does a large adsorbed molecule, far too high. The methods' agreement is therefore also counted without it."], "members": [{"member": "Cu", "note": "Its own record lists a doubt.", "r²SCAN+rVV10": -1.25, "HSE06-D3(BJ)": -1.38, "rev-vdW-DF2": -0.67, "RPBE": 1.74, "ωB97M-V": -1.4}, {"member": "Ni", "note": "Its own record lists a doubt.", "r²SCAN+rVV10": -1.57, "HSE06-D3(BJ)": -1.91, "rev-vdW-DF2": -0.4, "RPBE": 1.29, "ωB97M-V": -1.98}], "agreement": {"margin": 0.03, "all methods but RPBE": {"on_each_member's_sign": {"agree": 2, "disagree": 0}, "on_each_pair's_order": {"agree": 0, "disagree": 1}}, "all methods": {"on_each_member's_sign": {"agree": 0, "disagree": 2}, "on_each_pair's_order": {"agree": 0, "disagree": 1}}, "HSE06-D3(BJ) against r²SCAN+rVV10": {"on_each_member's_sign": {"agree": 2, "disagree": 0}, "on_each_pair's_order": {"agree": 1, "disagree": 0}, "mean_difference": -0.235, "mean_absolute_difference_as_percent_of_the_mean_size": 16.7, "mean_absolute_difference_in_changes_between_members_as_percent_of_their_mean_size": 65.6}, "rev-vdW-DF2 against r²SCAN+rVV10": {"on_each_member's_sign": {"agree": 2, "disagree": 0}, "on_each_pair's_order": {"agree": 0, "disagree": 1}, "mean_difference": 0.875, "mean_absolute_difference_as_percent_of_the_mean_size": 62.1, "mean_absolute_difference_in_changes_between_members_as_percent_of_their_mean_size": 184.4}, "ωB97M-V against r²SCAN+rVV10": {"on_each_member's_sign": {"agree": 2, "disagree": 0}, "on_each_pair's_order": {"agree": 1, "disagree": 0}, "mean_difference": -0.28, "mean_absolute_difference_as_percent_of_the_mean_size": 19.9, "mean_absolute_difference_in_changes_between_members_as_percent_of_their_mean_size": 81.2}, "RPBE against r²SCAN+rVV10": {"on_each_member's_sign": {"agree": 0, "disagree": 2}, "on_each_pair's_order": {"agree": 1, "disagree": 0}, "mean_difference": 2.93, "mean_absolute_difference_as_percent_of_the_mean_size": 207.4, "mean_absolute_difference_in_changes_between_members_as_percent_of_their_mean_size": 40.6}}}, {"quantity": "the adsorption energy, in eV", "methods_and_checks": ["Plane-wave PAW DFT on slabs in the DFT code, with no zero-point terms. A learned potential proposed the structures, r²SCAN+rVV10 converged them, and any other method is a single point on those. This sort of step missed our check against measurements. Against 4 measured apparent activation energies, of silanes with silica's OH and of water with Al–CH₃, with zero-point terms added, r²SCAN+rVV10 was off by 0.27 eV on average (31% of their mean size), and too low in 2. On the same structures the error was 0.26 eV (30%) in HSE06-D3(BJ), 0.28 eV (33%) in rev-vdW-DF2, 0.48 eV (56%) in RPBE. Of 5 differences over 0.3 eV between those cases, r²SCAN+rVV10 had the right sign in 3, and was off by 0.45 eV (55%) on average. One reference was measured in supercritical CO₂, and one is our slope through two measured rates. No barrier of a metal precursor, or on a nitride, was checked. As a rough test of energies, one molecule's ligand exchanges in r²SCAN+rVV10 released this share of a whole cycle's measured heat, which includes the film's condensation: 72% for Al₂O₃. RPBE has no dispersion term, so can put a state that dispersion binds, as it does a large adsorbed molecule, far too high. The methods' agreement is therefore also counted without it."], "members": [{"member": "Cu", "note": "Its own record lists a doubt.", "r²SCAN+rVV10": -2.46, "HSE06-D3(BJ)": -2.6, "rev-vdW-DF2": -1.85, "RPBE": 0.4, "ωB97M-V": -2.63}, {"member": "Ni", "note": "Its own record lists a doubt.", "r²SCAN+rVV10": -2.3, "HSE06-D3(BJ)": -2.64, "rev-vdW-DF2": -1.09, "RPBE": 0.6, "ωB97M-V": -2.65}], "agreement": {"margin": 0.03, "all methods but RPBE": {"on_each_member's_sign": {"agree": 2, "disagree": 0}, "on_each_pair's_order": {"agree": 0, "disagree": 1}}, "all methods": {"on_each_member's_sign": {"agree": 0, "disagree": 2}, "on_each_pair's_order": {"agree": 0, "disagree": 1}}, "HSE06-D3(BJ) against r²SCAN+rVV10": {"on_each_member's_sign": {"agree": 2, "disagree": 0}, "on_each_pair's_order": {"agree": 0, "disagree": 1}, "mean_difference": -0.24, "mean_absolute_difference_as_percent_of_the_mean_size": 10.1, "mean_absolute_difference_in_changes_between_members_as_percent_of_their_mean_size": 125.0}, "rev-vdW-DF2 against r²SCAN+rVV10": {"on_each_member's_sign": {"agree": 2, "disagree": 0}, "on_each_pair's_order": {"agree": 1, "disagree": 0}, "mean_difference": 0.91, "mean_absolute_difference_as_percent_of_the_mean_size": 38.2, "mean_absolute_difference_in_changes_between_members_as_percent_of_their_mean_size": 375.0}, "ωB97M-V against r²SCAN+rVV10": {"on_each_member's_sign": {"agree": 2, "disagree": 0}, "on_each_pair's_order": {"agree": 0, "disagree": 0, "too_close_to_tell": 1}, "mean_difference": -0.26, "mean_absolute_difference_as_percent_of_the_mean_size": 10.9, "mean_absolute_difference_in_changes_between_members_as_percent_of_their_mean_size": 112.5}, "RPBE against r²SCAN+rVV10": {"on_each_member's_sign": {"agree": 0, "disagree": 2}, "on_each_pair's_order": {"agree": 1, "disagree": 0}, "mean_difference": 2.88, "mean_absolute_difference_as_percent_of_the_mean_size": 121.0, "mean_absolute_difference_in_changes_between_members_as_percent_of_their_mean_size": 25.0}}}, {"quantity": "the reaction energy, in eV", "methods_and_checks": ["Plane-wave PAW DFT on slabs in the DFT code, with no zero-point terms. A learned potential proposed the structures, r²SCAN+rVV10 converged them, and any other method is a single point on those. This sort of step missed our check against measurements. Against 4 measured apparent activation energies, of silanes with silica's OH and of water with Al–CH₃, with zero-point terms added, r²SCAN+rVV10 was off by 0.27 eV on average (31% of their mean size), and too low in 2. On the same structures the error was 0.26 eV (30%) in HSE06-D3(BJ), 0.28 eV (33%) in rev-vdW-DF2, 0.48 eV (56%) in RPBE. Of 5 differences over 0.3 eV between those cases, r²SCAN+rVV10 had the right sign in 3, and was off by 0.45 eV (55%) on average. One reference was measured in supercritical CO₂, and one is our slope through two measured rates. No barrier of a metal precursor, or on a nitride, was checked. As a rough test of energies, one molecule's ligand exchanges in r²SCAN+rVV10 released this share of a whole cycle's measured heat, which includes the film's condensation: 72% for Al₂O₃. RPBE has no dispersion term, so can put a state that dispersion binds, as it does a large adsorbed molecule, far too high. The methods' agreement is therefore also counted without it."], "members": [{"member": "Cu", "note": "Its own record lists a doubt.", "r²SCAN+rVV10": -0.68, "HSE06-D3(BJ)": -0.87, "rev-vdW-DF2": -0.48, "RPBE": 0.33, "ωB97M-V": -0.75}, {"member": "Ni", "note": "Its own record lists a doubt.", "r²SCAN+rVV10": -0.55, "HSE06-D3(BJ)": -0.95, "rev-vdW-DF2": 0.25, "RPBE": 0.7, "ωB97M-V": -0.86}], "agreement": {"margin": 0.03, "all methods but RPBE": {"on_each_member's_sign": {"agree": 1, "disagree": 1}, "on_each_pair's_order": {"agree": 0, "disagree": 1}}, "all methods": {"on_each_member's_sign": {"agree": 0, "disagree": 2}, "on_each_pair's_order": {"agree": 0, "disagree": 1}}, "HSE06-D3(BJ) against r²SCAN+rVV10": {"on_each_member's_sign": {"agree": 2, "disagree": 0}, "on_each_pair's_order": {"agree": 0, "disagree": 1}, "mean_difference": -0.295, "mean_absolute_difference_as_percent_of_the_mean_size": 48.0, "mean_absolute_difference_in_changes_between_members_as_percent_of_their_mean_size": 161.5}, "rev-vdW-DF2 against r²SCAN+rVV10": {"on_each_member's_sign": {"agree": 1, "disagree": 1}, "on_each_pair's_order": {"agree": 1, "disagree": 0}, "mean_difference": 0.5, "mean_absolute_difference_as_percent_of_the_mean_size": 81.3, "mean_absolute_difference_in_changes_between_members_as_percent_of_their_mean_size": 461.5}, "ωB97M-V against r²SCAN+rVV10": {"on_each_member's_sign": {"agree": 2, "disagree": 0}, "on_each_pair's_order": {"agree": 0, "disagree": 1}, "mean_difference": -0.19, "mean_absolute_difference_as_percent_of_the_mean_size": 30.9, "mean_absolute_difference_in_changes_between_members_as_percent_of_their_mean_size": 184.6}, "RPBE against r²SCAN+rVV10": {"on_each_member's_sign": {"agree": 0, "disagree": 2}, "on_each_pair's_order": {"agree": 1, "disagree": 0}, "mean_difference": 1.13, "mean_absolute_difference_as_percent_of_the_mean_size": 183.7, "mean_absolute_difference_in_changes_between_members_as_percent_of_their_mean_size": 184.6}}}]}